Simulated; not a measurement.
{"formula": "Ag2CuP2O7", "space_group": "C2/c", "property": "electric field gradients and quadrupole couplings", "method": {"name": "r²SCAN+U (U = 3 eV on Cu)", "program": "dft", "known_error": "In our tests on 74 crystals, none a known magnet or with a U, 83 quadrupole couplings lay typically 10% from the measured ones, but small ones can be far off, and in four salts with nearly degenerate d orbitals Fe's Mössbauer splittings were mostly 1.6 to 3 times too large."}, "notes": ["The gradients are for atoms at rest. Vzz is the tensor's principal value of largest size. A coupling is the size of eQVzz/h, for the isotope's tabulated quadrupole moment Q (Stone, IAEA, INDC(NDS)-0833, 2021). A site's number counts its element's sites in the structure's order.", "The gradients are those of the magnetic state, whose order, uneven filling of the orbitals or slight distortion can give a site a gradient or an asymmetry that the structure's symmetry forbids. Where it makes a site's atoms differ, the largest is given. An NQR line leaves out the hyperfine field of that order, which would split it.", "The remaining notes are on the crystal's structure and ground state.", "In our tests on ten oxides and oxychlorides of divalent Cu, the gap in r²SCAN with a U missed measured ones by 0.4 eV on average, and was from 1.0 too narrow to 0.4 too wide.", "r²SCAN+U can choose the wrong magnetic order, or give one to a crystal that really has none.", "Where Cu is beyond divalent, the gap and the moments can be false: r²SCAN with a U gave both to LaCuO₃, whose films are paramagnetic metals (Wang et al., arXiv:2504.07369, 2025)."], "caution": "Some of these results are doubtful; see the notes after them.", "values": {"sites": {"Ag": {"Vzz_1e21_V_per_m2": -8.33, "asymmetry": 0.55}, "Cu": {"Vzz_1e21_V_per_m2": -10.7, "asymmetry": 0.03, "Vzz_axis": "at 87° to its shortest bond (to O)", "isotope": "63Cu", "quadrupole_coupling_size_MHz": 57.1, "highest_NQR_line_MHz": 28.5}, "P": {"Vzz_1e21_V_per_m2": 5.37, "asymmetry": 0.46}, "O1": {"Vzz_1e21_V_per_m2": 12.0, "asymmetry": 0.77, "isotope": "17O", "quadrupole_coupling_size_MHz": 7.43, "highest_NQR_line_MHz": 2.04}, "O2": {"Vzz_1e21_V_per_m2": 9.05, "asymmetry": 0.83, "isotope": "17O", "quadrupole_coupling_size_MHz": 5.6, "highest_NQR_line_MHz": 1.52}, "O3": {"Vzz_1e21_V_per_m2": 8.93, "asymmetry": 0.65, "isotope": "17O", "quadrupole_coupling_size_MHz": 5.53, "highest_NQR_line_MHz": 1.55}, "O4": {"Vzz_1e21_V_per_m2": 8.22, "asymmetry": 0.36, "isotope": "17O", "quadrupole_coupling_size_MHz": 5.09, "highest_NQR_line_MHz": 1.49}}}, "structure": {"cell": {"a": 16.059, "b": 5.428, "c": 8.526, "beta": 119.72}, "sites": [["Ag", "8f", 0.2356, 0.1609, 0.2857], ["Cu", "4a", 0, 0, 0], ["P", "8f", 0.1009, 0.3427, 0.8458], ["O", "4e", 0, 0.5091, 0.25], ["O", "8f", 0.1007, 0.1883, -0.0037], ["O", "8f", 0.1016, 0.1826, 0.6982], ["O", "8f", 0.1802, 0.4703, 0.4191]], "relaxed_in": "r²SCAN+U (U = 3 eV on Cu)", "starting_structure": "a calculated one from the Materials Project"}, "ground_state": {"method": "r²SCAN+U", "program": "dft", "energy_above_hull_meV_per_atom": 0, "magnetic_order": "antiferromagnetic"}, "notes_on_the_results": {"notes": ["Among the atoms of Cu, Vzz lies along 2 different directions.", "By Löwdin's projections, Cu's d orbitals hold 9.25 electrons, and dxy + dx²−y² − (dxz + dyz)/2 − dz² is −0.65, with z along the axis of Vzz. These counts move charge from anions to cations, so they compare only between sites with like neighbours, and to about 0.03 electron. A positive imbalance makes Vzz more positive, but uneven p orbitals, which aren't counted, often outweigh it.", "Where the asymmetry is near 1, Vzz's sign and axis say little.", "The remaining notes are on the crystal's structure and ground state.", "The electrons with a U may settle in several states, and this is the lowest that a search found in this cell."]}, "run_times": {"this_property": ["r²SCAN+U single point with electric field gradients (24 atoms, 120 k-points, spin-polarised): 33 s on 16 vCPUs (AMD EPYC).", "r²SCAN+U single point (24 atoms, 120 k-points, spin-polarised): 55 s on 16 vCPUs (AMD EPYC).", "Together these used 23 vCPU-minutes."]}}